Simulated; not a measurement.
{"formula": "La3MgSn12", "space_group": "P4/mmm", "property": "plasma frequency and Fermi velocity", "method": {"name": "r²SCAN", "program": "The DFT code and BoltzTraP2 26.3.1", "known_error": "In our tests on 28 metals, its plasma frequencies missed the measured ones by 13% in the median and were mostly too high, most of all in the magnets Fe and FeSn, at 1.7 and 2.6 times the measured."}, "notes": ["BoltzTraP2 interpolated the bands from 5894 irreducible k-points. The sums over the Fermi surface are at 300 K, without spin–orbit coupling. The plasma frequency is Drude's, unscreened. All electrons are taken to have one mean free path λ, which isn't calculated. Correlations that make electrons heavier are left out.", "The remaining notes are on the crystal's structure and ground state.", "r²SCAN puts grey tin, the reference for Sn, about 0.1 eV per atom too far below white tin, the metal (against the real difference in Mehl et al., arXiv:2010.07168). So a metal's formation energy can be about 0.1 eV too high for each Sn atom, as our fit to measured intermetallics also finds, with a wide scatter. That changes its energy above the hull only where elemental Sn is a competing phase."], "structure": {"cell": {"a": 4.782, "c": 18.963}, "sites": [["La", "1a", 0, 0, 0], ["La", "2g", 0, 0, 0.2507], ["Mg", "1b", 0, 0, 0.5], ["Sn", "1c", 0.5, 0.5, 0], ["Sn", "1d", 0.5, 0.5, 0.5], ["Sn", "2h", 0.5, 0.5, 0.2547], ["Sn", "4i", 0, 0.5, 0.1267], ["Sn", "4i", 0, 0.5, 0.3844]], "relaxed_in": "r²SCAN", "starting_structure": "a calculated one from the Alexandria database"}, "values": {"plasma_frequency_eV": 5.43, "rms_fermi_velocity_1e5_m_per_s": 7.5, "resistivity_times_mean_free_path_1e-16_ohm_m2": 13.6, "lowest_plasma_frequency_eV": 5.41, "highest_plasma_frequency_eV": 5.44, "resistivity_times_mean_free_path_along_best_axis_1e-16_ohm_m2": 13.6, "resistivity_times_mean_free_path_along_worst_axis_1e-16_ohm_m2": 13.8}, "ground_state": {"method": "r²SCAN", "program": "dft", "energy_above_hull_meV_per_atom": 56, "magnetic_order": "none"}, "notes_on_the_results": {"notes": ["The plasma frequency is 5.44 eV in the ab plane and 5.41 along c, with a root mean square of 5.43. On their own k-mesh, these sums have 0.54 states per eV and atom at the Fermi level.", "The resistivity times λ is 13.6 × 10⁻¹⁶ Ω m² in the ab plane and 13.8 along c, with a harmonic mean of 13.6."]}, "run_times": {"this_property": ["r²SCAN single point with band energies, 17 runs (16 atoms, 128 k-points): from 15 s (bands at 63 k-points) to 5.3 min (bands at 1,474 k-points) on 16 vCPUs, summing to 30 min.", "BoltzTraP2, band interpolation and Boltzmann transport, 6 runs (16 atoms): from 4 s (9 bands, 30 irreducible k-points) to 40 s (10 bands, 2,240 irreducible k-points) on 4 vCPUs (AMD EPYC), summing to 75 s.", "BoltzTraP2, band interpolation and Boltzmann transport (16 atoms, 10 bands, 5,894 irreducible k-points): 2.9 min on 32 vCPUs (AMD EPYC).", "Together these used 9.6 vCPU-hours."]}}